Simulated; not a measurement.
{"step": "CF2O* → CF2* + O*", "face": "Ir(211)", "about": "Part of a network of reactions for the thermal atomic layer deposition of Ir on itself. The slab was cut from the crystal at rev-vdW-DF2's lattice (a = 3.859 Å), and is 8.5 Å thick, with its lowest 50% of atoms held. It has (111) terraces three atoms wide, between (100) steps. In rev-vdW-DF2's tests of this slab with Cl, CO and an adatom, a finer k-mesh than the energies' moved an energy of adsorption by up to 0.008 eV (0.4%), a wider cell (where the site was the same) by 0.009 eV (0.5%), and more held layers by 0.02 eV (1.2%), where the percentages are of those energies' mean size.", "method": "Plane-wave PAW DFT in our DFT code. rev-vdW-DF2 made the structures and vibrations, from starts that learned potentials proposed, and r²SCAN+rVV10, optB88-vdW and RPBE are single points on those structures. optB88-vdW is close kin to rev-vdW-DF2, so their agreement shows little, and RPBE has no dispersion, so it binds large fragments too weakly. A star marks what is adsorbed. Each fragment is alone in its cell on a clean face, where a film that grows is crowded and rough. Energies are electronic, with no zero-point energy unless they say so. The slab is Ir72, with its lowest 36 atoms held, in a cell of 1.09 nm² by 25 Å, with a dipole correction. Its k-mesh is 2×2 shifted for structures and 3×3 shifted for energies, which are extrapolated from a Gaussian smearing of 0.2 eV. Each energy had a search for lower electronic states. rev-vdW-DF2's also tested for a magnet, and the other methods have spin only where it found one. Wavenumbers are with the slab held still, so by the reduced mass the stretch of a bond to one of its atoms is too low, by up to about half where that atom is much the lighter. Reactants and products are each at their lowest found, and apart, from runs that aren't among those timed here. Free molecules and solids were relaxed in rev-vdW-DF2 too, in cells and meshes of their own, and each method has one cutoff for them and the slab. Atoms count as bonded within 1.22 times the sum of their covalent radii plus 0.1 Å, and hollows of different stacking aren't told apart.", "search": "The learned potential PET-MAD began 18 scans and 40 guesses with the bonds half made, and refined the lowest, which it also tried at 24 other places. Another learned potential climbed from 32 copies of the lowest tops. DFT tried 4 of the lowest paths, and a lower one may exist. Moves between sites and conformers are taken to be faster than the step. One calculator jumped between all these structures, which is the likely cause of any warning on its trajectory's energy.", "known_errors": ["Against 15 barriers of small molecules on Ru, Rh, Ir and NiAl, derived from measurements (three are those of functionals that match molecular beams, one of them RPBE), the mean absolute error was 0.41 eV (46% of the mean size) in rev-vdW-DF2, 0.50 (55%) in r²SCAN+rVV10, 0.35 (39%) in optB88-vdW and 0.16 (18%) in RPBE. On average rev-vdW-DF2 put the 7 from the gas 0.56 eV (77%) too low, the 5 splittings on the surface 0.29 eV (31%) too low and the 3 recombinations 0.28 eV (22%) too high. In rev-vdW-DF2, 29 differences between them of over 0.2 eV (0.87 on average) were 58% off, and 86% had the right sign. So rev-vdW-DF2 missed our pass mark (0.2 eV and 25%, with differences under 50% off and 85% right in sign). RPBE met it. Trends between faces are barely tested. No measured case had a halogen, a precursor or a large ligand, or was on Mo or a silicide.", "A random 162 steps were searched again on PET-MAD alone, about three times as hard and from another seed. In rev-vdW-DF2 its top was over 0.1 eV lower (about 14% of a typical barrier) in 24, and that much higher in 11. Only 10 of the lower ones were converged saddles that lead to the products, and those were at most 0.5 eV lower.", "As a test of the program alone, VASP made r²SCAN+rVV10 single points on the same structures for 1099 steps of smaller fragments without spin. Its barriers differed from our DFT code's by a mean 0.004 eV (0.6% of their mean size), and by at most 0.03."], "outcome": "The top is a saddle that was converged on DFT's forces, with a negative curvature along its mode. DFT relaxations from its two sides gave the structures before and after it. Those could stop at 0.05 eV/Å, so either may be a shelf and no true minimum.", "top_above_the_reactants_eV": {"rev-vdW-DF2": 0.79, "r²SCAN+rVV10": 0.81, "optB88-vdW": 0.78, "RPBE": 0.96, "range": "0.18 eV, 22% of their mean size (0.03 eV without RPBE)"}, "top_above_the_free_molecule_eV": {"rev-vdW-DF2": -0.29, "r²SCAN+rVV10": -0.51, "optB88-vdW": -0.33, "RPBE": 0.54, "range": "1.05 eV, 251% of their mean size (0.22 eV without RPBE)", "signs": "differ, but only by RPBE's"}, "reaction_energy_eV": {"rev-vdW-DF2": -0.56, "r²SCAN+rVV10": -0.6, "optB88-vdW": -0.55, "RPBE": -0.53, "range": "0.07 eV, 12% of their mean size (0.05 eV without RPBE)", "signs": "agree"}, "rates": {"about": "By transition-state theory, at kT/h over the highest in free energy of the top and the two sides, with no tunnelling, diffusion or count of equivalent paths. Where two fragments meet, a constant is per site, and is to be multiplied by both coverages. The adsorbate's atoms vibrate harmonically on a rigid slab, with imaginary modes and those under 50 cm⁻¹ raised to that, which understates the entropy of what is loosely bound.", "°C": [200, 300, 400], "forward": {"rev-vdW-DF2_zero_point_change_to_the_top_eV": -0.03, "rev-vdW-DF2_prefactor_over_the_top_at_300_°C_per_s": "2.3e+12", "log10_rate_constant_per_s": {"rev-vdW-DF2": [4.2, 5.7, 6.7], "r²SCAN+rVV10": [4.0, 5.5, 6.6], "optB88-vdW": [4.3, 5.8, 6.8], "RPBE": [2.4, 4.2, 5.4], "range": [1.9, 1.6, 1.4], "range_without_RPBE": [0.3, 0.3, 0.2]}}, "backward": {"rev-vdW-DF2_zero_point_change_to_the_top_eV": 0.01, "rev-vdW-DF2_prefactor_over_the_top_at_300_°C_per_s": "2.5e+12", "log10_rate_constant_per_s": {"rev-vdW-DF2": [-2.1, 0.4, 2.2], "r²SCAN+rVV10": [-2.7, 0.0, 1.8], "optB88-vdW": [-1.9, 0.6, 2.4], "RPBE": [-3.6, -0.8, 1.2], "range": [1.7, 1.4, 1.2], "range_without_RPBE": [0.8, 0.6, 0.6]}}, "from_the_gas": {"about": "Of an ideal gas that is trapped at every collision, and then either leaves or takes this step, on 15 sites a nm².", "collisions_per_site_and_s_at_10_Pa": [9900.0, 9000.0, 8300.0], "log10_chance_per_collision": {"rev-vdW-DF2": [-1.5, -1.9, -2.2], "r²SCAN+rVV10": [-0.1, -0.3, -0.7], "optB88-vdW": [-1.1, -1.6, -2.0], "RPBE": [-10.3, -9.2, -8.4], "range": [10.2, 8.9, 7.7], "range_without_RPBE": [1.4, 1.6, 1.5]}}}, "in_rev-vdW-DF2": {"apart": {"CF2O*": "O to 1 Ir; C to 1 Ir", "CF2*": "C to 2 Ir", "O*": "O to 2 Ir"}, "along_the_path": {"before": {"eV_against_the_top_on_the_structures_mesh": -0.53, "parting_O1–C2_Å": 1.41, "bonded": "O to 2 Ir; C to 1 Ir"}, "top": {"eV_against_the_top_on_the_structures_mesh": 0.0, "parting_O1–C2_Å": 1.99, "bonded": "O to 2 Ir; C to 1 Ir"}, "after": {"eV_against_the_top_on_the_structures_mesh": -0.55, "parting_O1–C2_Å": 3.21, "bonded": "O to 2 Ir; C to 1 Ir"}}, "at_the_top": {"bonds_to_the_slab_Å": {"O1–Ir(s)": [2.01, 2.01], "C2–Ir(s)": [1.97]}, "own_bonds_Å": {"C2–F3": 1.32, "C2–F4": 1.32}, "bader_charge_e": -0.73, "bader_charges_e": {"O1": -0.76, "C2": 1.29, "F3": -0.63, "F4": -0.63}, "work_function_eV": {"clean": 5.53, "with_it": 5.66}, "d_band_centre_of_the_bonded_atoms_when_clean_eV": -2.03, "largest_move_of_a_slab_atom_Å": 0.15, "wavenumbers_cm-1": "388i 83 128 157 279 290 367 407 573 647 1118 1129", "structure_Å": "O1 0.00 0.00 1.50; C2 -1.26 -1.54 1.38; F3 -0.59 -2.41 2.12; F4 -2.24 -1.06 2.12; Ir(s) -0.85 1.13 0.07; Ir(s) 1.28 -0.61 0.07; Ir(s) -1.22 -1.49 -0.59"}}, "notes": ["No barrier was sought between the gas and its adsorbed state."], "run_times": ["a search for a fragment's poses with the learned potential PET-MAD (76 atoms): 748 s on 16 vCPUs (Intel Xeon).", "a search for a step's saddles with the learned potential PET-MAD (76 atoms): 988 s on 16 vCPUs (Intel Xeon).", "rev-vdW-DF2 search for a saddle and its ends in our DFT code, with the learned potential PET-MAD choosing the steps, 2 runs (76 atoms): 397 to 797 s each on 16 vCPUs (AMD EPYC).", "rev-vdW-DF2 relaxation of a slab in our DFT code (72 atoms): 37 s on 16 vCPUs (AMD EPYC).", "rev-vdW-DF2 single point on a slab in our DFT code, with a search for lower electronic states, 3 runs (72 to 76 atoms): 23 to 877 s each on 16 vCPUs (AMD EPYC, Intel Xeon).", "r²SCAN+rVV10 single point on a slab in our DFT code, with a search for lower electronic states, 2 runs (72 to 76 atoms): 120 to 352 s each on 16 vCPUs (AMD EPYC, Intel Xeon).", "optB88-vdW single point on a slab in our DFT code, with a search for lower electronic states, 2 runs (72 to 76 atoms): 48 to 83 s each on 16 vCPUs (AMD EPYC).", "RPBE single point on a slab in our DFT code, with a search for lower electronic states, 2 runs (72 to 76 atoms): 37 to 68 s each on 16 vCPUs (AMD EPYC, Intel Xeon).", "searches for saddles and their ends with a learned potential, and not DFT (76 atoms): 16 s on one shared H100.", "rev-vdW-DF2 force constants of an adsorbate by finite differences in our DFT code (76 atoms): 414 s on 16 vCPUs (AMD EPYC)."]}